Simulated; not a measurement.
{"formula": "Eu2Si", "space_group": "Pnma", "property": "magnetic ground state among collinear orders", "method": {"name": "r²SCAN", "program": "dft", "known_error": "On compounds whose moments are Eu's in our tests, it told rightly whether a magnet has a net moment or is an antiferromagnet in 40 of 65, gave a net moment to 25 of the 51 antiferromagnets, and gave moments to all 6 that have no magnetic order. Its competing phases and elements may have used one too. Put on one zero, their energies agreed within 0.13 meV per atom in nine of ten, but about one magnetic run in fifty ended in another state."}, "notes": ["The moments are spins alone, and a site's is that within a sphere whose radius is about 0.4 of its atom's shortest bond.", "A label such as Eu1 counts that element's sites, in the structure's order.", "The polarisation is averaged over about 0.1 eV.", "Eu's filled 4f levels lie too high, and can add states of one spin at the Fermi level, so the polarisation may be far too large.", "r²SCAN puts Eu's filled 4f levels too high, which narrows the gap of a compound of divalent Eu or closes it, and its volume can be 5% too small.", "r²SCAN can choose the wrong magnetic order in a metal."], "caution": "Some of these results are doubtful; see the notes after them.", "values": {"magnetic_order": "ferromagnetic", "kind_of_order_is_decided_in_this_method": true, "net_moment_μB_per_formula_unit": 14.0, "magnetisation_T": 1.86, "site_moments_μB": {"Eu1": 6.88, "Eu2": 6.81, "Si": -0.21}, "spin_polarisation_at_fermi_level_percent": 100, "whole_band_gap_of_the_insulating_spin_eV": 0.53, "list_of_orders": [{"order": "parallel spins", "energy_meV_per_magnetic_atom": 0}, {"order": "spins opposed in none of the Eu1–Eu2 pairs at 3.59 Å, none at 3.62 Å, all of the Eu2–Eu2 pairs at 3.68 Å and none at 5.02 Å", "energy_meV_per_magnetic_atom": 18.3}, {"order": "spins opposed in half of the Eu1–Eu2 pairs at 3.59 Å, half at 3.62 Å, half of the Eu2–Eu2 pairs at 3.68 Å and all at 5.02 Å", "energy_meV_per_magnetic_atom": 22}, {"order": "spins opposed in all of the Eu1–Eu2 pairs at 3.59 Å, none at 3.62 Å, none of the Eu2–Eu2 pairs at 3.68 Å and all at 5.02 Å", "energy_meV_per_magnetic_atom": 29}]}, "structure": {"cell": {"a": 7.607, "b": 4.901, "c": 9.397}, "sites": [["Eu", "4c", 0.0256, 0.25, 0.1798], ["Eu", "4c", 0.1538, 0.25, 0.5759], ["Si", "4c", 0.246, 0.25, 0.8917]], "relaxed_in": "r²SCAN", "starting_structure": "a measured one from the Crystallography Open Database"}, "ground_state": {"method": "r²SCAN", "program": "dft", "energy_above_hull_meV_per_atom": 0}, "notes_on_the_results": {"notes": ["By their coarse meshes of k-points, the list's energies can be several meV off.", "Its volume ends 5% smaller than in the measured structure from which it began, which is beyond the usual error.", "This is the lowest state found from 16 collinear starts. The list's distances and energies, per Eu, are from rougher runs with fewer k-points, on the structure relaxed from parallel spins. With the two compared states relaxed and with the full k-points, the best other state lies 15.6 meV per Eu higher. The list leaves out further states, from +24 up.", "It is a half-metal, with its gap in the minority spin."]}}